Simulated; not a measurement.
{"formula": "Cr2Zn9Ga3", "space_group": "P-3m1", "property": "electric field gradients and quadrupole couplings", "method": {"name": "r²SCAN", "program": "dft", "known_error": "In our tests on 74 crystals, none a known magnet or with a U, 83 quadrupole couplings lay typically 10% from the measured ones, but small ones can be far off, and in four salts with nearly degenerate d orbitals Fe's Mössbauer splittings were mostly 1.6 to 3 times too large."}, "notes": ["The gradients are for atoms at rest. Vzz is the tensor's principal value of largest size. A coupling is the size of eQVzz/h, for the isotope's tabulated quadrupole moment Q (Stone, IAEA, INDC(NDS)-0833, 2021). A site's number counts its element's sites in the structure's order.", "The gradients are those of the magnetic state, whose order, uneven filling of the orbitals or slight distortion can give a site a gradient or an asymmetry that the structure's symmetry forbids. Where it makes a site's atoms differ, the largest is given. An NQR line leaves out the hyperfine field of that order, which would split it.", "The remaining notes are on the crystal's structure and ground state.", "r²SCAN puts the magnetic metals Cr, Fe and Co too low in energy beside many of their compounds, so one that has been made can seem unstable, most of all where that element is among its competing phases.", "r²SCAN can give a metal moments that are too large, or that the real one lacks, and can choose the wrong order."], "caution": "Some of these results are doubtful; see the notes after them.", "values": {"sites": {"Cr": {"Vzz_1e21_V_per_m2": -0.24, "asymmetry": 0.0, "isotope": "53Cr", "quadrupole_coupling_size_MHz": 0.887, "highest_NQR_line_MHz": 0.443}, "Zn1": {"Vzz_1e21_V_per_m2": -5.96, "asymmetry": 0.75, "isotope": "67Zn", "quadrupole_coupling_size_MHz": 17.6, "highest_NQR_line_MHz": 4.84}, "Zn2": {"Vzz_1e21_V_per_m2": -6.02, "asymmetry": 0.33, "isotope": "67Zn", "quadrupole_coupling_size_MHz": 17.7, "highest_NQR_line_MHz": 5.21}, "Ga": {"Vzz_1e21_V_per_m2": -9.57, "asymmetry": 0.26, "Vzz_axis": "towards a neighbouring Cr", "isotope": "69Ga", "quadrupole_coupling_size_MHz": 39.6, "highest_NQR_line_MHz": 20.0}}}, "structure": {"cell": {"a": 5.389, "c": 8.556}, "sites": [["Cr", "2d", "1/3", "2/3", 0.2602], ["Zn", "3e", 0.5, 0, 0], ["Zn", "6i", 0.1597, 0.8403, 0.7565], ["Ga", "3f", 0.5, 0, 0.5]], "relaxed_in": "r²SCAN", "starting_structure": "a guess, made by putting other elements into another crystal's structure, and relaxing or resizing it with learned potentials"}, "ground_state": {"method": "r²SCAN", "program": "dft", "energy_above_hull_meV_per_atom": 54, "magnetic_order": "antiferromagnetic"}, "notes_on_the_results": {"notes": ["By Löwdin's projections, Ga's p orbital along the axis of Vzz holds 1.04 electrons, and the two across it 0.79 each on average. These counts move charge from anions to cations, so they compare only between sites with like neighbours, and to about 0.03 electron. In our tests such counts followed large changes of a gradient, but not always those of about 10%.", "At Cr, Zn1 and Zn2, a coarser mesh of k-points may change the gradient by up to a quarter, or by 0.04 × 10²¹ V/m² where it is small."]}, "run_times": {"this_property": ["r²SCAN single point with electric field gradients, 2 runs (14 atoms, spin-polarised): 61 s (450 k-points) and 82 s (1,125 k-points) on 16 vCPUs (AMD EPYC).", "r²SCAN single point (14 atoms, 450 k-points, spin-polarised): 79 s on 16 vCPUs (AMD EPYC).", "Together these used 59 vCPU-minutes."]}}